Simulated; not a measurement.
{"formula": "Ba4GeSeBr2", "space_group": "P2/m", "property": "plasma frequency and Fermi velocity", "method": {"name": "r²SCAN+rVV10", "program": "The DFT code and BoltzTraP2 26.3.1", "known_error": "In our tests on 28 metals, its plasma frequencies missed the measured ones by 13% in the median and were mostly too high, most of all in the magnets Fe and FeSn, at 1.7 and 2.6 times the measured."}, "notes": ["BoltzTraP2 interpolated the bands from 4054 irreducible k-points. The sums over the Fermi surface are at 300 K, without spin–orbit coupling. The plasma frequency is Drude's, unscreened. All electrons are taken to have one mean free path λ, which isn't calculated. Correlations that make electrons heavier are left out."], "caution": "Some of these results are doubtful; see the notes after them.", "structure": {"cell": {"a": 8.243, "b": 4.789, "c": 8.23, "beta": 109.69}, "sites": [["Ba", "2m", 0.2501, 0, 0.7774], ["Ba", "2n", 0.236, 0.5, 0.2261], ["Ge", "1a", 0, 0, 0], ["Se", "1e", 0.5, 0.5, 0], ["Br", "1f", 0, 0.5, 0.5], ["Br", "1g", 0.5, 0, 0.5]], "relaxed_in": "r²SCAN+rVV10", "starting_structure": "a calculated one from the Alexandria database"}, "values": {"plasma_frequency_eV": 0.41, "rms_fermi_velocity_1e5_m_per_s": 1.85, "resistivity_times_mean_free_path_1e-16_ohm_m2": 589, "lowest_plasma_frequency_eV": 0.3, "highest_plasma_frequency_eV": 0.56, "resistivity_times_mean_free_path_along_best_axis_1e-16_ohm_m2": 324, "resistivity_times_mean_free_path_along_worst_axis_1e-16_ohm_m2": null}, "ground_state": {"method": "r²SCAN+rVV10", "program": "dft", "energy_above_hull_meV_per_atom": 11, "magnetic_order": "none"}, "notes_on_the_results": {"notes": ["The plasma frequency is 0.56 eV along b, 0.34 at 2° from [101] and 0.30 at 2° from [10−1], with a root mean square of 0.41. On their own k-mesh, these sums have 0.073 states per eV and atom at the Fermi level.", "The resistivity times λ is 324 × 10⁻¹⁶ Ω m² along b, 836 along [101] and 1200 along [10−1], with a harmonic mean of 589. A product of over 999 isn't given as a value, since it is only rough, and the k-mesh's noise can make it far too low.", "In this method it has few carriers, whose number rests on a slight overlap of the bands, so these figures are only rough.", "The remaining notes are on the crystal's structure and ground state.", "The ground state's bands, in r²SCAN+rVV10, touch or overlap only slightly, and that functional can close a real gap."]}, "run_times": {"this_property": ["r²SCAN+rVV10 single point with band energies, 10 runs (8 atoms, 144 k-points): from 10 s (bands at 78 k-points) to 82 s (bands at 2,027 k-points) on 16 vCPUs (Intel Xeon), summing to 5.0 min.", "BoltzTraP2, band interpolation and Boltzmann transport, 4 runs (8 atoms, 4 bands): from 2 s (200 irreducible k-points) to 9 s (1,456 irreducible k-points) on 4 vCPUs (AMD EPYC), summing to 17 s.", "BoltzTraP2, band interpolation and Boltzmann transport (8 atoms, 4 bands, 4,054 irreducible k-points): 38 s on 32 vCPUs (Intel Xeon).", "Together these used 1.7 vCPU-hours."]}}